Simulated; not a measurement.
{"formula": "In5GaF8", "space_group": "I-4", "property": "effective masses", "method": {"name": "r²SCAN without spin–orbit coupling or phonons, as the bare bands' conductivity masses, averaged over each edge's carriers at 300 K", "program": "The DFT code and BoltzTraP2 26.3.1", "known_error": "We have no test on bands as narrow as its holes', whose masses depend strongly on the functional, and whose real carriers often hop as small polarons, while in our tests the electrons' masses of 12 semiconductors were 8% off HSE06's."}, "notes": ["A carrier's mass is the harmonic mean over directions.", "The distance to the next band is the least at one k-point, among the states within 0.1 eV of the edge.", "Coordinates of k are in the reciprocal axes of the conventional cell.", "The remaining notes are on the crystal's structure and ground state.", "The gap of a halide in r²SCAN is typically 25 to 35% too narrow, by our tests."], "values": {"electron_mass_mₑ": 0.65, "electron_masses_by_direction_mₑ": {"in the ab plane": 0.63, "along c": 0.7}, "electron_density_of_states_mass_mₑ": 1.5, "effective_density_of_conduction_states_at_300_K_per_cm3": 4.8e+19, "conduction_bottom_at": "zone-boundary point k = (0.5, 0, 0.5)", "distance_to_the_next_conduction_band_eV": 0.54, "hole_mass_mₑ": 4.2, "hole_masses_by_direction_mₑ": {"in the ab plane": 3.1, "along c": 14}, "hole_density_of_states_mass_mₑ": 11, "effective_density_of_valence_states_at_300_K_per_cm3": 9.1e+20, "valence_top_at": "near k = (0.69, 0.2, 0)", "distance_to_the_next_valence_band_eV": 0.0}, "structure": {"cell": {"a": 7.323, "c": 10.393}, "sites": [["In", "2a", 0, 0, 0], ["In", "8g", 0.0167, 0.2429, 0.6229], ["Ga", "2c", 0, 0.5, 0.25], ["F", "8g", 0.0144, 0.3103, 0.8444], ["F", "8g", 0.0713, 0.313, 0.1532]], "relaxed_in": "r²SCAN", "starting_structure": "a calculated one from the Alexandria database"}, "ground_state": {"method": "r²SCAN", "program": "dft", "energy_above_hull_meV_per_atom": 87, "magnetic_order": "none"}, "run_times": {"this_property": ["r²SCAN single point with band energies, 2 runs (14 atoms, 4×4×4 k-mesh): 14 s (bands at 1 k-point) and 24 s (bands at 34 k-points) on 4 vCPUs (AMD EPYC).", "r²SCAN single point with band energies, 5 runs (14 atoms, 4×4×4 k-mesh): from 15 s (bands at 192 k-points) to 37 s (bands at 260 k-points) on 16 vCPUs (AMD EPYC), summing to 2.2 min.", "BoltzTraP2, band interpolation and Boltzmann transport (14 atoms, 4 bands, 683 irreducible k-points): 29 s on 4 vCPUs (AMD EPYC).", "Together these used 40 vCPU-minutes."]}}